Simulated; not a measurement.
{"formula": "YCu2O4", "space_group": "I4_1/a", "property": "surface energy and band edges", "of": {"face": "(1 1 0)", "terminations": ["O, with Y at 0.54 Å beneath it as cut", "O, with 2 Cu at 0.70 Å beneath it as cut"]}, "method": {"name": "r²SCAN on a slab, with HSE06 for the band edges that are marked so", "program": "dft", "known_error": "Magnets with a gap are untested, and on ten faces of other crystals ionisation energies were on average 0.8 eV too low in r²SCAN and 0.4 eV off in HSE06, and up to 1.7 and 1.1 too low."}, "notes": ["The slab was started in the crystal's magnetic order, and no other was tried at the face.", "The band edges given are the crystal's own.", "The surface stress is rough: in our test on one face of a metal, it went from 0.8 to 1.9 N/m with the mesh and the thickness.", "The moments are sizes, for each element's outermost atoms, however deep those lie. Each is within a sphere whose radius is about 0.4 of its atom's shortest bond, so a change in that bond at the face changes the value by that alone.", "The cut isn't flat, but goes round some atoms.", "The cut breaks 15.5 Y–O (2.36 to 2.40 Å) and 5.2 Cu–O (1.84 to 1.94 Å) bonds per nm², for the two new faces together.", "The slab's two sides differ, so its energy and stress are their means, and any pair of numbers is in the order of the terminations.", "The slab's atoms weren't shaken in DFT, so any distortion that orders the orbitals at the face may have been missed. In our tests with a U on six faces whose ions have a choice of orbitals, shaking lowered two surface energies, by 12 and 23%.", "The slab is bare and stoichiometric. A learned potential (PET-OMat) chose its cut and starting positions, from which r²SCAN relaxed it, with its middle held. A reconstruction may have been missed.", "The remaining notes are on the crystal's structure and ground state.", "r²SCAN can choose the wrong magnetic order, or give one to a crystal that really has none."], "caution": "Some of these results are doubtful; see the notes after them.", "structure": {"origin_choice": 2, "cell": {"a": 5.637, "c": 9.561}, "sites": [["Y", "4a", 0, 0.25, 0.125], ["Cu", "8d", 0, 0, 0.5], ["O", "16f", 0.1465, 0.0405, 0.3232]], "relaxed_in": "r²SCAN", "starting_structure": "a calculated one from the Alexandria database", "slab": {"atoms": 70, "thickness_A": 19.6, "surface_cell": {"a": 6.27, "b": 6.27, "gamma": 99.5}}}, "values": {"mean_surface_energy_J_per_m2": 1.61, "ionisation_energy_eV": [5.22, 5.72], "electron_affinity_eV": [4.81, 5.31], "ionisation_energy_hse06_eV": [6.24, 6.83], "electron_affinity_hse06_eV": [4.39, 4.97], "work_function_eV": [5.0, 5.49], "mean_tensile_surface_stress_averaged_over_directions_N_per_m": 1.0, "outer_atoms_move_out_from_slab_middle_A": [{"O": -0.28}, {"O": 0.14}], "moment_within_spheres_of_topmost_atoms_μB": [{"Cu": 0.14}, {"Cu": 0.4}], "their_moment_within_spheres_in_the_crystal_μB": [{"Cu": {"least": 0.02, "greatest": 0.57}}, {"Cu": {"least": 0.02, "greatest": 0.57}}]}, "ground_state": {"method": "r²SCAN", "program": "dft", "energy_above_hull_meV_per_atom": 0, "magnetic_order": "antiferromagnetic"}, "notes_on_the_results": {"notes": ["The slab has no gap. That may be because its faces have states of their own or charge passes between them, but also because its d or f electrons have filled other orbitals than in the crystal, so all its values are doubtful.", "HSE06 was run on a mesh that is coarse for a slab with no gap, so its band edges are less sure.", "Another cut of this face gives 1.64 J/m².", "The remaining notes are on the crystal's structure and ground state.", "In its magnetic order, a distortion strains the crystal by up to 1.8% and shifts atoms by up to 0.05 Å, which is averaged out in the structure that is given.", "Without a U, the gap in r²SCAN of a compound with moments on an open d shell can be several times too narrow."]}, "run_times": {"this_property": ["The learned potential PET-OMat, first guess at the structure, which DFT may not use (14 atoms): 10 s on 4 vCPUs (AMD EPYC).", "The learned potential PET-OMat, screening and relaxations of candidate slabs, 3 runs (at most 96 atoms): from 99 s (1 face) to 5.2 min (12 faces) on 16 vCPUs (AMD EPYC), summing to 9.1 min.", "r²SCAN single point, 25 runs (spin-polarised): from 15 s (14 atoms, 175 k-points) to 20 min (112 atoms, 54 k-points, cell with vacuum) on 16 vCPUs (AMD EPYC), summing to 2.1 h.", "r²SCAN relaxation in a fixed cell, 11 runs (spin-polarised, cell with vacuum): from 85 s (42 atoms, 16 k-points, 5 steps) to 12 min (112 atoms, 24 k-points, 7 steps) on 16 vCPUs (AMD EPYC), summing to 63 min.", "HSE06 single point with band energies (14 atoms, 48 k-points, bands at 2 k-points, spin-polarised): 44 s on 16 vCPUs (AMD EPYC).", "r²SCAN single point with band energies (14 atoms, 48 k-points, bands at 1 k-point, spin-polarised): 17 s on 4 vCPUs (AMD EPYC).", "r²SCAN single point with band energies, 3 runs (spin-polarised): from 12 s (14 atoms, 128 k-points, bands at 1 k-point) to 11 min (140 atoms, 12 k-points, bands at 17 k-points, cell with vacuum) on 16 vCPUs (AMD EPYC), summing to 21 min.", "HSE06 single point (70 atoms, 8 k-points, spin-polarised, cell with vacuum): 9.1 min on 32 vCPUs (AMD EPYC).", "HSE06 single point, 3 runs (spin-polarised, cell with vacuum): from 6.2 min to 9.8 min (both of those: 42 atoms, 16 k-points) on 16 vCPUs (AMD EPYC), summing to 23 min.", "Together these used 70 vCPU-hours.", "These runs were for 4 cuts of its faces together."]}}